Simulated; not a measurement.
{"title": "Diffusion of H through CuAl₂, as an interstitial", "series": ["H in intermetallic compounds, between the sites", "Light impurities in CuAl₂, between the sites"], "method": "Plane-wave PAW DFT in VASP 6.6.1, in a neutral periodic cell of the ideal crystal, of fixed size, with no spin–orbit coupling. The supercells have no spin, though PBEsol tested the guest's main structures for a moment. The learned potentials PET-MAD-S 1.6 and PET-OMat-S 1.0 proposed structures and shaped the optimiser's steps, and give none of the values. r²SCAN relaxed them with quicker settings: a coarse 2×2×2 k-mesh, a smearing of 0.2 eV, a cutoff of 400 eV, and softer PAW datasets, some with fewer semicore shells. Those also gave the guest's force constants, by central differences with the host held still. Its final energies are single points at 500 eV, with the recommended or harder datasets, on a 5×5×5 mesh in the coarse mesh's density (Harris's energy), extrapolated from a smearing of 0.1 eV to none. For those each structure was given any symmetry that it had within 0.1 Å, and stretched to those datasets' lattice, which was relaxed at 800 eV. r²SCAN+rVV10, PBEsol and RPBE gave single points at those structures on the coarse mesh, stretched to each one's own lattice (for r²SCAN+rVV10 only to first order, by the pressure), and take r²SCAN's correction for the mesh and its force constants. Each relaxed its own gases and elements.", "search": "Between them the potentials found 17 forms and tried 34 paths. r²SCAN's runs on those that could matter numbered 15 for single points, 2 for relaxations and 6 for searches for saddles. Each new saddle that converged was followed down to its ends. Twenty random cases were searched again, harder and from another seed but with the same potentials. They gave no path that was over 0.02 eV (1%) lower. The guest may push out a host atom that stays near, but the crystal has no other defect. In a real film, grain boundaries are often much faster than the lattice.", "definitions": "A migration barrier is the highest saddle of the lowest path found on which the guest can travel without end in those directions, over its lowest form. Directions are on the conventional cell's three axes. The diffusivity is a lone interstitial's, from harmonic transition-state theory for each hop found, summed over the crystal's network of them. It counts only the guest's own vibrations, and leaves out the host's, tunnelling, recrossing, expansion, melting and changes of phase. The theory fails where a barrier is under a few kT, and an error of 0.1 eV is 0.75 decades at 400 °C. The activation energy and D₀ are those of the tangent to ln D against 1/kT. The permeability is the interstitials' steady flux times a film's thickness, with 1 bar of each named gas on one side and no guest on the other. It assumes a dilute solution, surfaces in equilibrium with the gases, and that no compound of the guest forms, so under a reactive gas it's only a coefficient, to be scaled down to the guest's real activity. A relaxation volume is the defect's swelling of the crystal at a fixed shape: the rise in the cell's pressure times its volume, over the bulk modulus for an even scaling of the perfect crystal. A free crystal's can differ much where the crystal is anisotropic or its atoms shift under pressure, and a small one even in sign. The strain energy is roughly what the even swelling would release, and hasn't been taken off.", "known_errors": "The main method was set against measurements of hydrogen in compounds: 1 of its activation energies was off by 22% (0.10 eV too high). That had too few cases for a verdict. Any other quantity here is unchecked. In tests, a still finer mesh moved barriers by up to 0.04 eV (3%) in eight cases, harder datasets at 600 eV by up to 0.01 eV (1%) in six, and a self-consistent density by as much in five. The fine mesh's own correction can be 0.2 eV (about 10%), so the path that the coarse one chose may not be quite the lowest. The cell's size wasn't tested. Relaxation volumes come from the coarse mesh, and were up to 12% off for five interstitials, and probably about 20% for copper's vacancy, though one doubtful test gave 50%. A hop that seemed to lie well under the highest had only one single point, which can miss its top.", "doubts": ["Some of these results are doubtful; see the notes after them."], "host": {"name": "CuAl₂", "structure": "the θ phase", "space_group": "I4/mcm (140)", "r²SCAN lattice constants, Å": [5.994, 5.994, 4.793], "r²SCAN bulk modulus, under a uniform stretch with no relaxation, GPa": 113, "supercell": "96 sites, about 12 Å or more from their images", "formation energy, eV per atom": {"r²SCAN": -0.16, "r²SCAN+rVV10": -0.15, "PBEsol": -0.17, "RPBE": -0.15}, "r²SCAN mean Bader charges, e": {"Cu": -2.06, "Al": 1.03}}, "traps": "In r²SCAN, the Al vacancy binds this guest by 0.29 eV. Such traps lower the effective diffusivity, but not the steady permeation by interstitials.", "values": {"migration barrier along [0 0 1], eV": {"static": {"r²SCAN": 0.08, "r²SCAN+rVV10": 0.06, "PBEsol": 0.01, "RPBE": 0.09}, "with zero-point energies": {"r²SCAN": 0.02, "r²SCAN+rVV10": 0.0, "PBEsol": -0.02, "RPBE": 0.04}}, "migration barrier in all three dimensions, eV": {"static": {"r²SCAN": 0.57, "r²SCAN+rVV10": 0.56, "PBEsol": 0.44, "RPBE": 0.53}, "with zero-point energies": {"r²SCAN": 0.5, "r²SCAN+rVV10": 0.48, "PBEsol": 0.36, "RPBE": 0.46}}, "agreement": "r²SCAN, r²SCAN+rVV10, PBEsol and RPBE put the lowest static barrier from 0.01 to 0.09 eV, a spread of 100% of r²SCAN's value.", "diffusivity in the fastest direction": {"direction, in r²SCAN at 400 °C": "along [0 0 1]", "log₁₀ D, with D in m²/s": {"100 °C": {"r²SCAN": -7.4, "r²SCAN+rVV10": -7.3, "PBEsol": -7.3, "RPBE": -7.6}, "400 °C": {"r²SCAN": -7.4, "r²SCAN+rVV10": -7.4, "PBEsol": -7.3, "RPBE": -7.5}, "800 °C": {"r²SCAN": -7.4, "r²SCAN+rVV10": -7.3, "PBEsol": -7.3, "RPBE": -7.4}}, "activation energy at 400 °C, eV": {"r²SCAN": 0.01, "r²SCAN+rVV10": 0.0, "PBEsol": 0.0, "RPBE": 0.02}, "log₁₀ D₀ at 400 °C, with D₀ in m²/s": {"r²SCAN": -7.3, "r²SCAN+rVV10": -7.3, "PBEsol": -7.3, "RPBE": -7.3}}, "diffusivity in the slowest direction": {"direction, in r²SCAN at 400 °C": "within the (0 0 1) plane", "log₁₀ D, with D in m²/s": {"100 °C": {"r²SCAN": -13.2, "r²SCAN+rVV10": -13.0, "PBEsol": -11.6, "RPBE": -12.6}, "400 °C": {"r²SCAN": -10.2, "r²SCAN+rVV10": -10.1, "PBEsol": -9.3, "RPBE": -9.8}, "800 °C": {"r²SCAN": -8.8, "r²SCAN+rVV10": -8.8, "PBEsol": -8.3, "RPBE": -8.6}}, "activation energy at 400 °C, eV": {"r²SCAN": 0.5, "r²SCAN+rVV10": 0.48, "PBEsol": 0.37, "RPBE": 0.46}, "log₁₀ D₀ at 400 °C, with D₀ in m²/s": {"r²SCAN": -6.5, "r²SCAN+rVV10": -6.5, "PBEsol": -6.5, "RPBE": -6.4}}, "r²SCAN's diffusivity of deuterium over that of H": {"100 °C": 0.55, "400 °C": 0.65, "800 °C": 0.69}, "log₁₀ of the permeability in the fastest direction, in atoms m⁻¹ s⁻¹": {"under H₂": {"100 °C": {"r²SCAN": 12.4, "r²SCAN+rVV10": 12.8, "PBEsol": 13.8, "RPBE": 11.6}, "400 °C": {"r²SCAN": 15.1, "r²SCAN+rVV10": 15.3, "PBEsol": 15.8, "RPBE": 14.7}, "800 °C": {"r²SCAN": 16.4, "r²SCAN+rVV10": 16.5, "PBEsol": 16.8, "RPBE": 16.1}}}}, "the lowest form, in r²SCAN": {"form": "The guest lies 1.35 Å from the nearest site, which is one of Al.", "guest's nearest atoms' distances, Å": {"Al": [1.63, 1.63]}, "guest's Bader charge, e": -0.9, "guest's Bader volume, Å³": 7.6, "quanta of the guest's vibrations, meV": [37, 60, 265], "relaxation volume, Å³": 5.9, "strain energy of the fixed cell, eV": 0.01, "atoms around the guest (x y z from it, Å)": "Al -1.16 -1.16 0.00; Al 1.16 1.16 0.00; Al 0.96 -0.96 2.46; Al -0.96 0.96 2.46; Al -0.96 0.96 -2.46; Al 0.96 -0.96 -2.46; Al 2.07 -2.07 0.00; Al -2.07 2.07 0.00; Cu 2.99 -0.01 -1.21; Cu -2.99 0.01 -1.21; Cu -0.01 2.99 -1.21; Cu 0.01 -2.99 -1.21; Cu 2.99 -0.01 1.21; Cu -2.99 0.01 1.21; Cu -0.01 2.99 1.21; Cu 0.01 -2.99 1.21"}, "the highest saddle for travel along [0 0 1], in r²SCAN": {"on a hop in which": "the guest moves 1.63 Å", "form": "The guest lies 1.81 Å from the nearest site, which is one of Al.", "guest's nearest atoms' distances, Å": {"Al": [1.91, 1.91, 1.91, 1.91]}, "guest's Bader charge, e": -1.24, "guest's Bader volume, Å³": 8.9, "quanta of the guest's vibrations across the path, meV": [123, 123], "relaxation volume, Å³": 2.7, "strain energy of the fixed cell, eV": 0.0, "atoms around the guest (x y z from it, Å)": "Al 1.01 -1.01 1.26; Al -1.01 1.01 1.26; Al -1.01 -1.01 -1.26; Al 1.01 1.01 -1.26; Cu 2.99 0.00 0.00; Cu -2.99 0.00 0.00; Cu 0.00 2.99 0.00; Cu 0.00 -2.99 0.00; Al 2.06 2.06 1.19; Al -2.06 -2.06 1.19; Al 2.06 -2.06 -1.19; Al -2.06 2.06 -1.19"}, "the highest saddle for travel in all three dimensions, in r²SCAN": {"on a hop in which": "the guest moves 1.88 Å", "form": "The guest lies 1.63 Å from the nearest site, which is one of Al.", "guest's nearest atoms' distances, Å": {"Al": [1.81, 1.86, 2.08, 2.22], "Cu": [1.94]}, "guest's Bader charge, e": -0.99, "guest's Bader volume, Å³": 7.3, "quanta of the guest's vibrations across the path, meV": [84, 132], "relaxation volume, Å³": 3.2, "strain energy of the fixed cell, eV": 0.0, "atoms around the guest (x y z from it, Å)": "Al -1.56 0.13 -0.90; Al 0.51 0.21 1.78; Cu -0.47 -1.84 0.41; Al 1.65 -0.98 -0.81; Al 0.44 2.03 -0.77; Cu -0.48 -1.91 -2.00; Cu 2.54 1.11 0.45; Al -1.43 2.08 1.66; Al -2.54 -0.93 1.62; Al 0.46 0.15 -3.17; Cu 2.49 1.11 -1.95; Cu -0.47 -1.86 2.82"}, "path": {"about": "These hops can be repeated without end, with any steps between forms that differ by under 0.35 Å, which are taken to have no barrier and aren't listed. Energies here are r²SCAN's with the quicker settings, which can be 0.1 eV or more off, over form A, which is the lowest. A form with no energy wasn't fully relaxed in DFT, and its shape may be a learned potential's.", "forms": {"A": {"energy, eV": 0.0, "form": "The guest lies 1.35 Å from the nearest site, which is one of Al.", "guest's nearest atoms' distances, Å": {"Al": [1.63, 1.63]}}, "B": {"energy, eV": 0.0, "form": "The guest lies 1.4 Å from the nearest site, which is one of Al.", "guest's nearest atoms' distances, Å": {"Al": [1.65, 1.65]}}}, "hops": [{"from": "B", "to": "A", "in which": "the guest moves 0.38 Å", "top, eV": 0.0}, {"from": "A", "to": "B", "in which": "the guest moves 0.38 Å", "top, eV": 0.0}, {"from": "B", "to": "B", "in which": "the guest moves 1.63 Å", "top, eV": 0.05}]}, "notes_on_the_results": {"doubts": ["In at least one method the saddle hardly lies above the resting form, or lies below it, so that method's barrier is too small to resolve at these structures.", "With zero-point energies the barrier is under 2 kT at 400 °C, so the diffusivities are only rough."]}, "run_times": ["a perfect crystal, relaxed in r²SCAN in VASP, 4 runs (1 to 6 atoms): 50 to 1,471 s each on 32 vCPUs (AMD EPYC, Intel Xeon).", "a perfect crystal, relaxed in PBEsol in VASP, 3 runs (1 to 6 atoms): 27 to 657 s each on 32 vCPUs (AMD EPYC).", "a perfect crystal, relaxed in RPBE in VASP, 3 runs (1 to 6 atoms): 27 to 984 s each on 32 vCPUs (AMD EPYC, Intel Xeon).", "a perfect crystal, relaxed in r²SCAN+rVV10 in VASP, 3 runs (1 to 6 atoms): 52 to 1,586 s each on 32 vCPUs (AMD EPYC, Intel Xeon).", "a reference gas, relaxed in r²SCAN in VASP, with its vibrations (2 atoms): 197 s on 16 vCPUs (AMD EPYC).", "a reference gas, relaxed in PBEsol in VASP, with its vibrations (2 atoms): 195 s on 16 vCPUs (AMD EPYC).", "a reference gas, relaxed in RPBE in VASP, with its vibrations (2 atoms): 90 s on 16 vCPUs (AMD EPYC).", "a reference gas, relaxed in r²SCAN+rVV10 in VASP, with its vibrations (2 atoms): 550 s on 16 vCPUs (AMD EPYC).", "single points in r²SCAN and r²SCAN+rVV10 in VASP, with Bader charges by critic2, and r²SCAN's levels on the fine mesh, 8 runs (96 to 97 atoms): 1,396 to 4,664 s each on 32 vCPUs (AMD EPYC, Intel Xeon).", "a PBEsol single point in VASP, on the coarse mesh, 8 runs (96 to 97 atoms): 280 to 534 s each on 16 vCPUs (AMD EPYC, Intel Xeon).", "a RPBE single point in VASP, on the coarse mesh, 8 runs (96 to 97 atoms): 488 to 845 s each on 16 vCPUs (AMD EPYC, Intel Xeon).", "a search for forms and paths with the learned potential PET-MAD-S 1.6, which only proposes structures (97 atoms): 379 s on 8 vCPUs (AMD EPYC).", "a search for forms and paths with the learned potential PET-OMat-S 1.0, which only proposes structures (97 atoms): 380 s on 8 vCPUs (AMD EPYC).", "the choice of the next runs, with any further paths from the learned potential PET-MAD-S 1.6, 8 runs: 2 to 306 s each on 4 vCPUs (AMD EPYC).", "a r²SCAN single point in VASP, to screen a proposed structure, 15 runs (97 atoms): 278 to 667 s each on 16 vCPUs (AMD EPYC, Intel Xeon).", "a r²SCAN relaxation in VASP, with the guest's force constants, 2 runs (97 atoms): 1,218 to 1,824 s each on 32 vCPUs (AMD EPYC).", "a r²SCAN search for a saddle in VASP, with the guest's force constants and a descent to its ends, 5 runs (97 atoms): 1,028 to 3,692 s each on 32 vCPUs (AMD EPYC, Intel Xeon).", "a r²SCAN search for a saddle in VASP, from an elastic band, with the guest's force constants and a descent to its ends (97 atoms): 3,768 s on 32 vCPUs (AMD EPYC).", "PBEsol single points in VASP, with and without spin, 2 runs (97 atoms): 1,240 to 1,304 s each on 16 vCPUs (AMD EPYC, Intel Xeon)."]}